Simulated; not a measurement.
{"formula": "CuI", "space_group": "P6_3mc", "property": "effective masses", "method": {"name": "r²SCAN+rVV10 without spin–orbit coupling or phonons, as the bare bands' conductivity masses, averaged over each edge's carriers at 300 K", "program": "The DFT code and BoltzTraP2 26.3.1", "known_error": "In our tests against HSE06 with spin–orbit coupling, r²SCAN's mean masses were 8% off for the electrons of 12 semiconductors and 13% off for the holes of nine, which were mostly too light."}, "notes": ["A carrier's mass is the harmonic mean over directions.", "The distance to the next band is the least at one k-point, among the states within 0.1 eV of the edge.", "Spin–orbit coupling on its heavy atoms can change the masses markedly.", "Spin–orbit coupling splits a degenerate valence top, and can make the holes' density-of-states mass lighter.", "The remaining notes are on the crystal's structure and ground state.", "r²SCAN binds monovalent Cu in halides too weakly against divalent Cu and the metal, by 0.3 to 0.5 eV for each Cu atom in our tests against measurement. So it makes the real CuCl, CuBr and CuI unstable, and halides with less Cu too stable.", "r²SCAN+rVV10 puts Cu's and Ag's filled d levels too high, so such a compound's gap is typically 1 to 2 eV too narrow, and can close.", "With spin–orbit coupling a gap in r²SCAN+rVV10 is usually too narrow, so it needn't be nearer the real one than the gap without."], "caution": "The crystal's structure or ground state is in some doubt; see the notes after the results.", "structure": {"cell": {"a": 4.212, "c": 6.958}, "sites": [["Cu", "2b", "1/3", "2/3", 0], ["I", "2b", "1/3", "2/3", 0.3711]], "relaxed_in": "r²SCAN+rVV10", "starting_structure": "a calculated one from the Materials Project"}, "values": {"electron_mass_mₑ": 0.19, "electron_masses_by_direction_mₑ": {"in the ab plane": 0.2, "along c": 0.17}, "electron_density_of_states_mass_mₑ": 0.18, "effective_density_of_conduction_states_at_300_K_per_cm3": 2e+18, "conduction_bottom_at": "Γ", "distance_to_the_next_conduction_band_eV": 0.66, "hole_mass_mₑ": 1.1, "hole_masses_by_direction_mₑ": {"in the ab plane": 1.0, "along c": 1.4}, "hole_density_of_states_mass_mₑ": 1.7, "effective_density_of_valence_states_at_300_K_per_cm3": 5.6e+19, "valence_top_at": "Γ", "distance_to_the_next_valence_band_eV": 0.0}, "measured": ["Measured on CuI (F-43m): electron mass 0.33 m_e (from emission band temperature shift, exciton-electron collision emission).", "Measured on CuI (γ, zincblende, F-43m): electron mass 0.3 m_e.", "Measured on CuI (F-43m): electron mass 0.33 m_e.", "Measured on CuI (F-43m): electron mass 0.3 m_e (quoted handbook value).", "Measured on CuI (F-43m): electron mass 0.3 m_e (from emission band temperature shift, exciton-electron collision emission).", "Measured on CuI (F-43m): electron mass 0.33 m_e (weighted average over directions).", "Measured on CuI (F-43m): hole mass 1.4 m_e (from emission band temperature shift, exciton-electron collision emission).", "Measured on CuI (γ, F-43m): hole mass 1.4 m_e."], "ground_state": {"method": "r²SCAN+rVV10", "program": "dft", "energy_above_hull_meV_per_atom": 28, "magnetic_order": "none"}, "notes_on_the_results": {"notes": ["Two bands meet at the valence top.", "The remaining notes are on the crystal's structure and ground state.", "Another structure of this formula, one from the Materials Project in space group P3m1, lies 14 meV per atom below the crystal."]}, "run_times": {"this_property": ["r²SCAN+rVV10 single point with band energies, 6 runs (4 atoms, 144 k-points): from 8 s (bands at 30 k-points) to 13 s (bands at 320 k-points) on 4 vCPUs (AMD EPYC), summing to 62 s.", "BoltzTraP2, band interpolation and Boltzmann transport (4 atoms, 5 bands, 185 irreducible k-points): 19 s on 4 vCPUs (AMD EPYC).", "Together these used 5.4 vCPU-minutes."]}}